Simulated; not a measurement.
{"formula": "Cs3Pu2Br9", "space_group": "P-3m1", "property": "orbital make-up of the electronic states", "method": {"name": "r²SCAN+U (U = 1 eV on Pu), with Löwdin's projections of the states", "program": "dft", "known_error": "We haven't tested it with a U on an f shell, and without a U another choice of orbitals often changes a share by 10 to 60% of itself, and typically moves a centre by 0.1 eV, or by 0.3 for an early metal's d and 0.7 for a metal's p."}, "notes": ["The DFT code projects the states on free atoms' orbitals, made orthogonal by Löwdin's method, and our own script averages over energy, so counts and shares are approximate.", "A shell's centre is the mean energy of the middle 80% of its filled states, over all its element's atoms, and its marks are the means around their 10% and 90% points. Its count includes its share of the bonds, so a formally empty shell has one too.", "Energies are from the valence-band top, and states are counted down to −12 eV, or −17 for Cs 5p, Pu 6d and Br 4p. A shell may have gaps between its marks, so its centre is a mean and needn't be a level. Weight in a distant band can pull a mark far out, and the centre too.", "The U lowers the filled states of the shell that it acts on and raises the empty ones, so these figures depend on its size.", "In reality the 5f states of Pu are much changed by spin–orbit coupling and by correlation, which are left out, so their figures are only a rough guide.", "The shares of the highest filled and the lowest empty state are means over any states that are degenerate with them. Those within 0.3 eV can differ, since a flatter band nearby can outweigh that state.", "The rest of the states lies in shells that aren't named, such as most elements' outer s, or in no orbital, as between the atoms. Most metals' empty p shells aren't projected on, so their neighbours' counts and shares take in part of that weight.", "The empty d shell of Cs isn't projected on, so the other atoms' shares take in part of that weight.", "The d shell of Pu is wide enough to take in part of the neighbours' states, so its weight in the filled states can be too high.", "These states are calculated without spin–orbit coupling, which would split Br 4p and Cs 5p.", "The remaining notes are on the crystal's structure and ground state.", "With spin–orbit coupling a gap in r²SCAN+U is usually too narrow, so it needn't be nearer the real one than the gap without.", "r²SCAN+U can choose the wrong magnetic order, or give one to a crystal that really has none."], "caution": "The crystal's structure or ground state is in some doubt; see the notes after the results.", "values": {"filled_shells": {"Cs 5p": {"electrons_per_atom": 6.0, "centre_eV": -7.59, "lower_mark_eV": -7.7, "upper_mark_eV": -7.5}, "Pu 6d": {"electrons_per_atom": 2.0, "centre_eV": null, "lower_mark_eV": null, "upper_mark_eV": -1.6}, "Pu 5f": {"electrons_per_atom": 5.3, "centre_eV": -0.55, "lower_mark_eV": -2.0, "upper_mark_eV": 0.0}, "Br 4p": {"electrons_per_atom": 5.4, "centre_eV": -1.94, "lower_mark_eV": -3.1, "upper_mark_eV": -1.1}}, "shares_within_0.3_eV_of_the_valence_band_top_percent": {"Pu 5f": 83, "Br 4p": 15, "the rest": 1}, "shares_within_0.3_eV_of_the_conduction_band_bottom_percent": {"Pu 5f": 92, "Br 4p": 6, "Pu 6d": 1, "the rest": 2}, "shares_of_the_highest_filled_state_percent": {"Pu 5f": 99, "Br 4p": 1}, "shares_of_the_lowest_empty_state_percent": {"Pu 5f": 93, "Br 4p": 5, "Pu 6d": 1, "the rest": 1}}, "structure": {"cell": {"a": 8.027, "c": 10.081}, "sites": [["Cs", "1a", 0, 0, 0], ["Cs", "2d", "1/3", "2/3", 0.3583], ["Pu", "2d", "1/3", "2/3", 0.8165], ["Br", "3e", 0.5, 0, 0], ["Br", "6i", 0.1643, 0.8357, 0.6693]], "relaxed_in": "r²SCAN+U (U = 1 eV on Pu)", "starting_structure": "a calculated one, made by putting other elements into a structure from the Materials Project or the Crystallography Open Database and relaxing it with the learned potential PET-OMat"}, "ground_state": {"method": "r²SCAN+U", "program": "dft", "energy_above_hull_meV_per_atom": 24, "magnetic_order": "antiferromagnetic"}, "notes_on_the_results": {"notes": ["Part of Pu 6d lies far down, among the s bands, which pull its lower mark down to −14.3 eV, and can pull its centre too, which comes out at −4.53 eV, so neither is given as a value.", "The highest energy at which Cs 5p holds most of the states is −7.48 eV, and the next band begins 3.45 eV above that.", "The remaining notes are on the crystal's structure and ground state.", "Another structure of this formula, one from Alexandria in space group R-3c, lies 13 meV per atom below the crystal.", "The ground state's moments on plutonium are the spins alone, without the orbital moments that spin–orbit coupling brings. The real moments on plutonium, and their order, may be quite different, or they may vanish.", "An order of the f orbitals strains the crystal by up to 0.3% and shifts atoms by up to 0.05 Å, which is averaged out in the structure that is given.", "The electrons with a U may settle in several states, and this is the lowest that a search found in this cell."]}, "run_times": {"this_property": ["r²SCAN+U single point with density of states (28 atoms, 4×4×4 k-mesh, 8×8×8 k-mesh for the density of states, spin-polarised): 14 min on 16 vCPUs (Intel Xeon)."]}}